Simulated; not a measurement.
{"formula": "Zr3SiO8", "space_group": "I-42m", "property": "point defect", "of": {"defect": "interstitial Zr"}, "method": {"name": "DD-RSH-CAM supercell at one k-point, with the atoms held where r²SCAN left them after a search in PBEsol, and corrected for its size", "program": "VASP 6.6.1, with our DFT code for the band gap and the permittivities, and pydefect 0.10.1 for the correction", "known_error": "This sort of defect wasn't checked systematically, but donors' levels deeper than 0.1 eV were 0.4 eV from measured ones on average, and anion vacancies' 0.2 eV."}, "notes": ["Charges from +5 to 0 were calculated, in a supercell of 96 atoms whose images lie 9.9 Å apart. There, at one mean-value k-point, away from Γ, VASP relaxed 14 defect structures with PBEsol, and then, with r²SCAN, the best at each charge that the defect held. A relaxation stops, often at its first step in the second functional, once it is predicted to gain under 4 meV more in the first or 8 meV in the second, and that gain is counted. One that runs out of steps may have up to 50 meV left. The size correction (after Kumagai and Oba) uses a static permittivity of 16 to 24 by axis.", "VASP then ran DD-RSH-CAM on six of the defect's structures and on the perfect cell, with the atoms held. Those are the states that were stable in r²SCAN or might become so, and the hybrid hasn't tested any other charge. The valence-band top is the perfect cell's highest level, moved by r²SCAN's step from its k-point to the true top, and the gap of 6.7 eV is DD-RSH-CAM's by our DFT code. DD-RSH-CAM's share of exact exchange falls from 100% at short range to 22% at long range, which is the inverse of the crystal's electronic permittivity, and is half way between at 0.3 Å. Where a band edge is made of d levels whose shell isn't full, DD-RSH-CAM's gap can be far too wide: by 1 to 3 eV in the monoxides from MnO to NiO (Liu et al., 2020, J. Phys.: Condens. Matter 32, 015502). In our tests it is 0.7 eV too wide in TiO₂, whose shell is empty, and in LiCoO₂, whose cobalt has no moment, it is 6.5 eV where HSE06 gives 4.2.", "Each charge's spin was chosen in PBEsol, at a k-point that splits degenerate levels, so a higher one may be the true one. Only its likeliest places were calculated, so a lower one may have been missed. Only the nearest neighbours are listed, so longer bonds may be left out.", "The remaining notes are on the crystal's structure and ground state.", "The gap in r²SCAN is typically 20 to 30% too narrow, by our tests."], "caution": "Some of these results are doubtful; see the notes after them.", "structure": {"cell": {"a": 4.966, "c": 10.455}, "sites": [["Zr", "2a", 0, 0, 0], ["Zr", "4d", 0, 0.5, 0.25], ["Si", "2b", 0, 0, 0.5], ["O", "8i", 0.1893, 0.1893, 0.1613], ["O", "8i", 0.201, 0.201, 0.4161]], "relaxed_in": "r²SCAN", "starting_structure": "a calculated one from the Open Quantum Materials Database"}, "values": {"host_band_gap_eV": 6.75, "stable_charges": [5, 4, 2, 1, 0], "further_charges_may_be_stable": true, "transition_levels": [{"charges": "+5/+4", "above_valence_band_eV": 0.82, "below_conduction_band_eV": 5.93}, {"charges": "+4/+2", "above_valence_band_eV": 4.22, "below_conduction_band_eV": 2.53}, {"charges": "+2/+1", "above_valence_band_eV": 5.58, "below_conduction_band_eV": 1.17}, {"charges": "+1/0", "above_valence_band_eV": 5.73, "below_conduction_band_eV": 1.02}]}, "ground_state": {"method": "r²SCAN", "program": "our DFT code", "energy_above_hull_meV_per_atom": 47, "magnetic_order": "none"}, "notes_on_the_results": {"notes": ["As the Fermi level rises through the gap, the defect's charge goes from +5 to +4, then +2, then +1, then 0. (+5/+4) lies 0.82 eV above the valence-band top and 5.93 eV below the conduction-band bottom. (+4/+2) lies 4.22 eV above the valence-band top and 2.53 eV below the conduction-band bottom. It takes more than one electron at once (negative U), and there the charge +3 lies 0.40 eV higher. (+2/+1) lies 5.58 eV above the valence-band top and 1.17 eV below the conduction-band bottom. (+1/0) lies 5.73 eV above the valence-band top and 1.02 eV below the conduction-band bottom. No negative state was found to be stable in the gap.", "Counting from the valence-band top, the study from r²SCAN's energies, in HSE06's gap of 5.7 eV, has (+5/+4) at 0.35 eV; (+4/+2) at 3.31 eV; (+2/+1) at 4.66 eV; (+1/0) at 4.83 eV. That puts (+5/+4) 5.30 eV, (+4/+2) 2.34 eV, (+2/+1) 0.99 eV and (+1/0) 0.82 eV below HSE06's conduction-band bottom.", "At a charge of +4, it has 6 O at 1.94 to 2.32 Å, and one Si atom has moved 1.8 Å away from it. At a charge of +5, with one unpaired electron and 82% of the atoms' spin on two O, it has 7 O at 1.91 to 2.32 Å, and one Si atom has moved 1.8 Å away from it. At a charge of +2, it has 8 O at 2.15 to 2.31 Å. At a charge of +1, with one unpaired electron and 66% of the atoms' spin on three Zr, it has 8 O at 2.16 to 2.38 Å. At a charge of 0, it has 8 O at 2.17 to 2.44 Å.", "Where Zr has a partly filled d or f shell, its levels are less sure, since its structures and spins are r²SCAN's, and a hybrid too can misplace such a shell. No run was made at a negative charge, since the search stops where PBEsol shows no level of the defect's own for more electrons, so such a state isn't ruled out. At a charge of +5 the correction for the cell's size is 2.9 eV. It takes the charge as a point, and hasn't been tested here at so high a charge, so what rests on that state is less sure than usual.", "The charge +1 is stable by only 0.08 eV, which is within this method's error, so it may not be stable at all. In the study in r²SCAN, the last hole at a charge of +5 is bound hardly more deeply, if at all, than one that traps itself in the perfect crystal, which gains 0.48 eV with its self-interaction avoided. So it may belong or pass to the host, and that charge may not be stable."]}, "run_times": {"this_property": ["Our DFT code, r²SCAN DFPT permittivity and Born charges with their ground state (12 atoms, 75 k-points, further k-points of its own for the field's response): 15 s on 4 vCPUs (AMD EPYC 9R45).", "Our DFT code, RPA@r²SCAN dielectric matrix at one q-point with its ground state (12 atoms, 9 k-points, 1,157 empty bands, 150 eV screening cutoff): 31 s on 16 vCPUs (AMD EPYC).", "Our DFT code, DD-RSH-CAM single point (12 atoms, 75 k-points): 21 s on 16 vCPUs (AMD EPYC).", "Our DFT code, DD-RSH-CAM's screened stand-in single point with band energies (12 atoms, 75 k-points, bands at 4 k-points): 60 s on 16 vCPUs (AMD EPYC).", "Our DFT code, r²SCAN single point (12 atoms, 75 k-points): 5 s on 4 vCPUs (Intel Xeon 6975P-C).", "Our DFT code, HSE06 single point with band energies (12 atoms, 75 k-points, bands at 4 k-points): 84 s on 16 vCPUs (AMD EPYC).", "Our DFT code, r²SCAN single point with band energies (12 atoms, 147 k-points, bands at 4 k-points): 6 s on 4 vCPUs (Intel Xeon 6975P-C).", "Our DFT code, r²SCAN DFPT Γ-point phonons, permittivity and Born charges with their ground state (12 atoms, 75 k-points, further k-points of its own for the field's response): 13 s on 16 vCPUs (AMD EPYC).", "pydefect, finite-size charge corrections, 22 runs: 2 to 3 s each on 4 vCPUs, summing to 56 s.", "Its runs, timed or not, include those on the perfect crystal, and the semilocal search for the defect's structures."]}}